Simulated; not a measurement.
{"formula": "C16H15FN4O", "space_group": "P-1", "property": "band gap", "method": {"name": "HSE06, without phonons or spin–orbit coupling, but for the values that name the coupling", "program": "dft", "known_error": ""}, "notes": ["HSE06's band edges were sought on its k-mesh, at points where the ground state's bands lie at or near their edges, and where its own levels pointed to a narrower gap. So a place that symmetry doesn't fix is usually taken from those bands, and is only rough.", "Coordinates of k are in the reciprocal axes of the conventional cell."], "structure": {"cell": {"a": 8.125, "b": 8.979, "c": 9.356, "alpha": 92.74, "beta": 80.17, "gamma": 76.78}, "sites": [["C", "2i", 0.0219, 0.3081, 0.399], ["C", "2i", 0.0305, 0.4398, 0.7552], ["C", "2i", 0.0447, 0.7892, 0.9472], ["C", "2i", 0.058, 0.1722, 0.4669], ["C", "2i", 0.0561, 0.7502, 0.0887], ["C", "2i", 0.1546, 0.6184, 0.6105], ["C", "2i", 0.1505, 0.8745, 0.8759], ["C", "2i", 0.1563, 0.3732, 0.3359], ["C", "2i", 0.1761, 0.7981, 0.159], ["C", "2i", 0.2257, 0.0994, 0.4725], ["C", "2i", 0.266, 0.9218, 0.9492], ["C", "2i", 0.2807, 0.8858, 0.0894], ["C", "2i", 0.3264, 0.2993, 0.3449], ["C", "2i", 0.3498, 0.4081, 0.6995], ["C", "2i", 0.3598, 0.1644, 0.411], ["C", "2i", 0.4061, 0.4519, 0.8401], ["H", "2i", 0.0489, 0.8739, 0.4862], ["H", "2i", 0.0513, 0.2449, 0.1058], ["H", "2i", 0.1409, 0.9065, 0.767], ["H", "2i", 0.1698, 0.3258, 0.8951], ["H", "2i", 0.186, 0.769, 0.2686], ["H", "2i", 0.2535, -0.0074, 0.5231], ["H", "2i", 0.2932, 0.4444, 0.0571], ["H", "2i", 0.3578, 0.2849, 0.6883], ["H", "2i", 0.3685, 0.9301, 0.1448], ["H", "2i", 0.3628, 0.5762, 0.8664], ["H", "2i", 0.4305, 0.3499, 0.2996], ["H", "2i", 0.4251, 0.2823, 0.9816], ["H", "2i", 0.4335, 0.4356, 0.606], ["H", "2i", 0.492, 0.1092, 0.4154], ["H", "2i", 0.453, 0.5774, 0.1808], ["O", "2i", 0.2806, 0.6642, 0.5566], ["N", "2i", 0.0647, 0.325, 0.8428], ["N", "2i", 0.1274, 0.5002, 0.2604], ["N", "2i", 0.1729, 0.4891, 0.6897], ["N", "2i", 0.3356, 0.3744, 0.9626], ["F", "2i", 0.3643, 0.0112, 0.883]], "relaxed_in": "r²SCAN+rVV10", "starting_structure": "a measured one from the Crystallography Open Database"}, "values": {"band_gap_eV": 3.48, "gap_type": "indirect", "valence_top_at": "zone-boundary point k = (0.5, 0, 0)", "conduction_bottom_at": "zone-boundary point k = (0, 0.5, −0.5)", "least_direct_gap_eV": 3.53, "least_direct_gap_at": "near k = (−0.24, 0.34, 0.38)", "band_gap_with_spin_orbit_eV": 3.48}, "ground_state": {"method": "r²SCAN+rVV10", "program": "dft", "energy_above_hull_meV_per_atom": 205, "band_gap_eV": 2.75, "magnetic_order": "none"}, "notes_on_the_results": {"notes": ["Spin–orbit coupling doesn't change the gap in r²SCAN on this structure, and so is taken not to change HSE06's.", "The remaining notes are on the crystal's structure and ground state.", "Its volume ends 7% smaller than in the measured structure from which it began. The calculation leaves out thermal and zero-point expansion."]}, "run_times": {"this_property": ["HSE06 single point with band energies (74 atoms, 18 k-points, bands at 8 k-points): 46 s on 32 vCPUs (Intel Xeon).", "r²SCAN single point, 2 runs (74 atoms): 15 s (18 k-points) and 15 s (72 k-points) on 16 vCPUs.", "r²SCAN single point with band energies, 2 runs (74 atoms, 18 k-points): 11 s (bands at 38 k-points) and 48 s (bands at 77 k-points) on 16 vCPUs.", "r²SCAN+SOC single point with band energies (74 atoms, 18 k-points, with a search for the band edges over many further k-points): 63 s on 16 vCPUs (Intel Xeon).", "Together these used 65 vCPU-minutes.", "Of these, the runs added for a study of the band edges with spin–orbit coupling (methods run: r²SCAN, r²SCAN+SOC) used 41 vCPU-minutes.", "A calculation may also rest on runs that weren't added for it."]}}